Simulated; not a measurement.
{"step": "H2O* → OH* + H*", "covered_by": "(Cp)*, 4 in the cell, or 2.4 a nm²", "abbreviations": {"Cp": "cyclopentadienyl, C5H5"}, "face": "Mo(321)", "about": "Part of a network of reactions for the thermal atomic layer deposition of Mo on itself. The slab was cut from the crystal at rev-vdW-DF2's lattice (a = 3.149 Å), and is 8.2 Å thick, with its lowest 45% of atoms held. It has narrow (110) terraces, between close-packed steps. In rev-vdW-DF2's tests of this slab with Cl, CO and an adatom, a finer k-mesh than the energies' moved an energy of adsorption by up to 0.02 eV (0.9%), a wider cell (where the site was the same) by 0.010 eV (0.5%), and more held layers by 0.007 eV (0.4%), where the percentages are of those energies' mean size.", "method": "Plane-wave PAW DFT in our DFT code. rev-vdW-DF2 made the structures and vibrations, from starts that learned potentials proposed, and r²SCAN+rVV10, optB88-vdW and RPBE are single points on those structures. optB88-vdW is close kin to rev-vdW-DF2, so their agreement shows little. RPBE has no dispersion, so it binds large fragments too weakly, to the slab and to each other. A star marks what is adsorbed. Energies are electronic, with no zero-point energy unless they say so. PET-MAD ran with D3 dispersion. The slab is Mo99, with its lowest 45 atoms held, in a cell of 1.67 nm² by 25 Å, with a dipole correction. Its k-mesh is 2×2 shifted for structures and 2×2 shifted for energies, which are extrapolated from a Gaussian smearing of 0.2 eV. Each energy had a search for lower electronic states. rev-vdW-DF2's also tested for a magnet, and the other methods have spin only where it found one. In a bond or a structure the slab's atoms are marked (s) and the layer's (l), and z is from the slab's highest atom under the layer alone. Atoms count as bonded within 1.22 times the sum of their covalent radii plus 0.1 Å, and hollows of different stacking aren't told apart. Wavenumbers are with the slab held still, so by the reduced mass the stretch of a bond to one of its atoms is too low, by up to about half where that atom is much the lighter. The layer is held still too, so the stretch of a heavy atom's bond to one of its light atoms can be several times too low. The layer's copies are spectators, and whatever the equation names is added to them. Every structure has that same count, which stay whole on the slab but are arranged anew, and its energy is taken against the layer alone, as its own search arranged it, which needn't be the lowest way. What is added can squeeze the spectators into the rest of a small cell, which can cost more than on a wide face at this coverage. Only a metal atom that is added, bare or in a complex, may bond to spectators, and not if one of its ligands is their like. Any other bond to one counts as another species, and so as another step. Whether such a layer would form, or last at a process's temperature, isn't tested here. Each reactant and product is at its lowest found, in a cell of its own with the whole layer.", "the_layer_alone_in_rev-vdW-DF2": {"copies_by_their_bonds": {"C to 1 Mo; C to 2 Mo (×4)": 2, "C to 1 Mo (×4); C to 2 Mo": 2}}, "search": "The learned potential PET-MAD began 18 scans and 40 guesses with the bonds half made, tried tops in 112 further arrangements of the spectators, and refined the lowest. DFT tried 3 of its lowest paths, and a lower one may exist. Moves between sites, of the spectators too, are taken to be faster than the step.", "known_errors": ["Against 15 barriers of small molecules on Ru, Rh, Ir and NiAl, derived from measurements (three are those of functionals that match molecular beams, one of them RPBE), the mean absolute error was 0.41 eV (46% of the mean size) in rev-vdW-DF2, 0.50 (55%) in r²SCAN+rVV10, 0.35 (39%) in optB88-vdW and 0.16 (18%) in RPBE. On average rev-vdW-DF2 put the 7 from the gas 0.56 eV (77%) too low, the 5 splittings on the surface 0.29 eV (31%) too low and the 3 recombinations 0.28 eV (22%) too high. In rev-vdW-DF2, 29 differences between them of over 0.2 eV (0.87 on average) were 58% off, and 86% had the right sign. So rev-vdW-DF2 missed our pass mark (0.2 eV and 25%, with differences under 50% off and 85% right in sign). RPBE met it. Trends between faces are barely tested. No measured case had a halogen, a precursor or a large ligand, or was on Mo or a silicide.", "That check is of clean faces. Among spectators only two values were checked, water's binding among O on Ru and CO's barrier to burning among O on Rh (with 0.44 of a layer, against the measured 0.5), and the mean absolute error was 0.18 eV (20% of the mean size) in rev-vdW-DF2, 0.33 (37%) in r²SCAN+rVV10, 0.18 (21%) in optB88-vdW and 0.27 (30%) in RPBE. These are too few for a pass.", "A lower arrangement may exist. A fragment that is no step's reactant has seldom had such a start.", "Of 161 random states and tops on covered faces, a search twice as long from another seed found one lower by over 0.1 eV for 29 (18%), by 1.12 eV at most, and only a higher one for 25. It found one for 1 of the 2 that had none.", "In 14 random cases with no spin in the narrower cells, VASP's r²SCAN+rVV10 gave the saddles' heights over their two ends within 0.008 eV of this program's on average (1.0% of their mean size), and 0.04 eV at worst."], "outcome": "The top is a saddle that was converged on DFT's forces, with a negative curvature along its mode. DFT relaxations from its two sides gave the structures before and after it. Those could stop at 0.05 eV/Å, so either may be a shelf and no true minimum.", "top_above_the_reactants_eV": {"covered": {"rev-vdW-DF2": 0.37, "r²SCAN+rVV10": 0.42, "optB88-vdW": 0.39, "RPBE": 0.41, "range": "0.05 eV, 13% of their mean size (0.05 eV without RPBE)"}, "clean": {"rev-vdW-DF2": 0.36, "r²SCAN+rVV10": 0.39, "optB88-vdW": 0.38, "RPBE": 0.54}}, "top_above_the_free_molecule_eV": {"covered": {"rev-vdW-DF2": -0.23, "r²SCAN+rVV10": -0.3, "optB88-vdW": -0.21, "RPBE": 0.4, "range": "0.70 eV, 246% of their mean size (0.09 eV without RPBE)", "signs": "differ, but only by RPBE's"}, "clean": {"rev-vdW-DF2": -0.49, "r²SCAN+rVV10": -0.58, "optB88-vdW": -0.47, "RPBE": 0.07}}, "top_above_the_products_eV": {"covered": {"rev-vdW-DF2": 2.07, "r²SCAN+rVV10": 2.29, "optB88-vdW": 2.12, "RPBE": 2.11, "range": "0.22 eV, 10% of their mean size (0.22 eV without RPBE)"}, "clean": {"rev-vdW-DF2": 2.08, "r²SCAN+rVV10": 2.3, "optB88-vdW": 2.15, "RPBE": 2.2}}, "reaction_energy_eV": {"covered": {"rev-vdW-DF2": -1.7, "r²SCAN+rVV10": -1.87, "optB88-vdW": -1.73, "RPBE": -1.7, "range": "0.17 eV, 10% of their mean size (0.17 eV without RPBE)", "signs": "agree"}, "clean": {"rev-vdW-DF2": -1.72, "r²SCAN+rVV10": -1.91, "optB88-vdW": -1.76, "RPBE": -1.67}}, "rise_of_the_top_from_the_clean_face_eV": {"rev-vdW-DF2": 0.26, "r²SCAN+rVV10": 0.29, "optB88-vdW": 0.25, "RPBE": 0.34, "range": "0.09 eV, 32% of their mean size (0.04 eV without RPBE)", "signs": "agree"}, "rates": {"about": "By transition-state theory, at kT/h over the highest in free energy of the top and the two sides, with no tunnelling, diffusion or count of equivalent paths. Where two fragments meet, a constant is per site, and is to be multiplied by both coverages. The adsorbate's atoms vibrate harmonically on a rigid slab, with imaginary modes and those under 50 cm⁻¹ raised to that, which understates the entropy of what is loosely bound. They leave out the layer's own vibrations and the entropy of its arrangements.", "°C": [200, 300, 400], "forward": {"rev-vdW-DF2_zero_point_change_to_the_top_eV": -0.19, "rev-vdW-DF2_prefactor_over_the_top_at_300_°C_per_s": "5.9e+12", "log10_rate_constant_per_s": {"rev-vdW-DF2": [10.7, 11.1, 11.4], "r²SCAN+rVV10": [10.2, 10.7, 11.1], "optB88-vdW": [10.5, 10.9, 11.2], "RPBE": [10.3, 10.8, 11.1], "range": [0.5, 0.4, 0.3], "range_without_RPBE": [0.5, 0.4, 0.3]}}, "backward": {"rev-vdW-DF2_zero_point_change_to_the_top_eV": -0.1, "rev-vdW-DF2_prefactor_over_the_top_at_300_°C_per_s": "2.4e+13", "log10_rate_constant_per_s": {"rev-vdW-DF2": [-7.7, -3.9, -1.3], "r²SCAN+rVV10": [-10.1, -5.9, -2.9], "optB88-vdW": [-8.2, -4.4, -1.7], "RPBE": [-8.1, -4.3, -1.6], "range": [2.4, 2.0, 1.6], "range_without_RPBE": [2.4, 2.0, 1.6]}}, "from_the_gas": {"about": "Of an ideal gas that is trapped at every collision, and then either leaves or takes this step, on 15 sites a nm². It assumes a free way to where the path begins, which may be a ready hole in the layer, so the real chance may be orders of magnitude lower.", "collisions_per_site_and_s_at_10_Pa": [19000.0, 17000.0, 16000.0], "log10_chance_per_collision_if_the_way_in_is_free": {"rev-vdW-DF2": [0.0, -0.1, -0.3], "r²SCAN+rVV10": [0.0, 0.0, -0.1], "optB88-vdW": [-0.1, -0.2, -0.3], "RPBE": [-5.7, -5.1, -4.6], "range": [5.7, 5.1, 4.5], "range_without_RPBE": [0.1, 0.2, 0.2]}}}, "in_rev-vdW-DF2": {"apart": {"H2O*": "O to 1 Mo", "H*": "H to 3 Mo", "OH*": "O to 2 Mo"}, "along_the_path": {"before": {"eV_against_the_top_on_the_structures_mesh": -0.34, "parting_O1–H3_Å": 1.0, "bonded": "O to 1 Mo"}, "top": {"eV_against_the_top_on_the_structures_mesh": 0.0, "parting_O1–H3_Å": 1.34, "bonded": "O to 1 Mo"}, "after": {"eV_against_the_top_on_the_structures_mesh": -1.44, "parting_O1–H3_Å": 2.6, "bonded": "O to 3 Mo; H to 3 Mo"}}, "at_the_top": {"bonds_to_the_slab_Å": {"O1–Mo(s)": [2.19]}, "own_bonds_Å": {"O1–H2": 0.98}, "bader_charge_e": -0.51, "bader_charges_e": {"O1": -1.1, "H2": 0.52, "H3": 0.07}, "work_function_eV": {"the_layer_alone": 3.46, "with_it": 3.48}, "wavenumbers_cm-1": "1258i 95 207 320 367 635 797 960 3557", "to_the_nearest_spectators_Å": ["H2–H(l) 1.91", "O1–H(l) 2.47", "O1–H(l) 3.08"], "structure_Å": "O1 0.00 0.00 0.96; H2 0.87 0.34 1.25; H3 0.37 -0.90 0.04; Mo(s) -0.51 1.00 -0.92; H(l) 1.08 2.13 1.88; H(l) 0.37 -2.12 2.16; H(l) -2.84 0.22 2.14"}}, "notes": ["Some of the clean face's values are from a cell of another width."], "doubts": ["The barrier to getting through the layer from the gas has no estimate here, and may be what limits this step."], "run_times": ["a search for a fragment's layers with the learned potential PET-MAD (189 atoms): 6,942 s on 16 vCPUs (AMD EPYC).", "anneals by molecular dynamics, and relaxations with a learned potential, and not DFT (139 atoms): 116 s on one shared H100.", "relaxations with a learned potential, and not DFT (139 atoms): 2 s on one shared H100.", "rev-vdW-DF2 relaxation of a slab in our DFT code, 5 runs (139 atoms): 289 to 945 s each on 16 vCPUs (AMD EPYC, Intel Xeon).", "rev-vdW-DF2 single point on a slab in our DFT code, with a search for lower electronic states, 4 runs (139 to 142 atoms): 64 to 718 s each on 16 vCPUs (AMD EPYC).", "a search for a fragment's poses with the learned potential PET-MAD (102 atoms): 138 s on 16 vCPUs (AMD EPYC).", "a search for a step's saddles with the learned potential PET-MAD, 2 runs (102 to 142 atoms): 1,411 to 1,777 s each on 16 vCPUs (AMD EPYC, Intel Xeon).", "a search for a fragment's poses among spectators with the learned potential PET-MAD (142 atoms): 766 s on 16 vCPUs (AMD EPYC).", "rev-vdW-DF2 search for a saddle and its ends in our DFT code, with the learned potential PET-MAD choosing the steps (142 atoms): 3,206 s on 16 vCPUs (AMD EPYC).", "r²SCAN+rVV10 single point on a slab in our DFT code, with a search for lower electronic states, 2 runs (139 to 142 atoms): 346 to 447 s each on 16 vCPUs (AMD EPYC, Intel Xeon).", "optB88-vdW single point on a slab in our DFT code, with a search for lower electronic states, 2 runs (139 to 142 atoms): 67 to 95 s each on 16 vCPUs (AMD EPYC, Intel Xeon).", "RPBE single point on a slab in our DFT code, with a search for lower electronic states, 2 runs (139 to 142 atoms): 71 to 79 s each on 16 vCPUs (AMD EPYC, Intel Xeon).", "rev-vdW-DF2 force constants of an adsorbate by finite differences in our DFT code (142 atoms): 2,087 s on 16 vCPUs (Intel Xeon)."]}